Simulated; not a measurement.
{"formula": "CsK3Te2", "space_group": "Pmc2_1", "property": "Bader charges", "method": {"name": "r²SCAN+rVV10, with Bader's analysis of the density", "program": "our DFT code", "known_error": "In our tests on over 100 crystals, our DFT code's and VASP's mean charges of an element differed by 0.01 e in the median, and by about 0.3 e at most, in perchlorates, where our DFT code's match a calculation with all the electrons."}, "notes": ["A Bader charge is not an oxidation state: in a salt it's usually smaller, and in an alloy it also counts how the atoms share the space.", "Our own script averages the atoms' charges, and gives any maximum of the density on a bond between two like atoms of a non-metal or metalloid to those atoms.", "The values leave out spin–orbit coupling.", "The remaining notes are on the crystal's structure and ground state.", "The gap in r²SCAN+rVV10 is typically 20 to 30% too narrow, by our tests.", "With spin–orbit coupling a gap in r²SCAN+rVV10 is usually too narrow, so it needn't be nearer the real one than the gap without."], "values": {"mean_charges_e": {"Cs": 0.72, "K": 0.77, "Te": -1.52}, "mean_basin_volumes_Å3": {"Cs": 42.6, "K": 25.3, "Te": 68.3}}, "structure": {"cell": {"a": 5.512, "b": 10.391, "c": 8.907}, "sites": [["Cs", "2a", 0, 0.0597, 0], ["K", "2a", 0, 0.3273, 0.3728], ["K", "2b", 0.5, 0.177, 0.676], ["K", "2b", 0.5, 0.4312, 0.0451], ["Te", "2a", 0, 0.3628, 0.7607], ["Te", "2b", 0.5, 0.1491, 0.2829]], "relaxed_in": "r²SCAN+rVV10", "starting_structure": "a calculated one from the Alexandria database"}, "ground_state": {"method": "r²SCAN+rVV10", "program": "our DFT code", "energy_above_hull_meV_per_atom": 8, "magnetic_order": "none"}, "run_times": {"this_property": ["Our DFT code, r²SCAN+rVV10 single point with Bader charges (12 atoms, 90 k-points): 97 s on 4 vCPUs (Intel Xeon)."]}}